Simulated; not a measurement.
{"formula": "YbCmS3", "space_group": "Cmcm", "property": "electric field gradients and quadrupole couplings", "method": {"name": "r²SCAN", "program": "dft", "known_error": "In our tests on 74 crystals, none a known magnet or with a U, 83 quadrupole couplings lay typically 10% from the measured ones, but small ones can be far off, and in four salts with nearly degenerate d orbitals Fe's Mössbauer splittings were mostly 1.6 to 3 times too large."}, "notes": ["The gradients are for atoms at rest. Vzz is the tensor's principal value of largest size. A coupling is the size of eQVzz/h, for the isotope's tabulated quadrupole moment Q (Stone, IAEA, INDC(NDS)-0833, 2021). A site's number counts its element's sites in the structure's order.", "Spin–orbit coupling is left out, which can move the gradients at and beside Yb and Cm. In our tests it moved some heavy elements' by next to nothing, and Bi's in Bi₂Se₃ by over half.", "The gradients are those of the magnetic state, whose order, uneven filling of the orbitals or slight distortion can give a site a gradient or an asymmetry that the structure's symmetry forbids. Where it makes a site's atoms differ, the largest is given. An NQR line leaves out the hyperfine field of that order, which would split it.", "The remaining notes are on the crystal's structure and ground state.", "Rough estimates, from structures that learned potentials relaxed, put some other structures of this formula higher, and DFT didn't calculate them.", "Nearly all the compounds of Cm from which the hull is built are copies of like elements' compounds, so a missing competing phase is likelier than usual.", "r²SCAN binds trivalent Yb too weakly, by about 0.6 eV for each Yb atom beyond its usual error, and divalent YbCl₂ by 0.4, in our tests against measurement. It also puts Yb's filled 4f levels too high, which narrows the gap of a compound of divalent Yb or closes it.", "r²SCAN can give a metal moments that are too large, or that the real one lacks, and can choose the wrong order."], "caution": "Some of these results are doubtful; see the notes after them.", "structure": {"cell": {"a": 3.853, "b": 12.574, "c": 9.457}, "sites": [["Yb", "4a", 0, 0, 0], ["Cm", "4c", 0, 0.2515, 0.25], ["S", "4c", 0, 0.9089, 0.25], ["S", "8f", 0, 0.356, 0.5675]], "relaxed_in": "r²SCAN", "starting_structure": "a guess, made by putting other elements into another crystal's structure, with its cell estimated from like compounds, by learned potentials and a fit to DFT's volumes"}, "values": {"sites": {"Yb": {"Vzz_1e21_V_per_m2": null}, "Cm": {"Vzz_1e21_V_per_m2": null}, "S1": {"Vzz_1e21_V_per_m2": 1.54, "asymmetry": 0.95, "Vzz_axis": "along b", "isotope": "33S", "quadrupole_coupling_size_MHz": 2.58, "highest_NQR_line_MHz": 1.47}, "S2": {"Vzz_1e21_V_per_m2": 0.56, "asymmetry": 0.38, "Vzz_axis": "along c", "isotope": "33S", "quadrupole_coupling_size_MHz": 0.945, "highest_NQR_line_MHz": 0.484}}}, "ground_state": {"method": "r²SCAN", "program": "dft", "energy_above_hull_meV_per_atom": 28, "magnetic_order": "ferrimagnetic", "kind_of_order_is_decided_in_this_method": false}, "notes_on_the_results": {"notes": ["In 10²¹ V/m², Vzz comes out as +6.27 (asymmetry 0.11) at Yb and −24.3 (asymmetry 0.73) at Cm. That isn't given as a value, since the f shell may be partly filled, and this calculation can't be relied on for which of its orbitals are filled.", "By Löwdin's projections, S1's p orbital along the axis of Vzz holds 1.52 electrons, and the two across it 1.56 each on average; S2's p orbital along the axis of Vzz holds 1.54 electrons, and the two across it 1.57 each on average. These counts move charge from anions to cations, so they compare only between sites with like neighbours, and to about 0.03 electron. In our tests an imbalance of under 0.2 electron followed the gradient poorly.", "Where the asymmetry is near 1, Vzz's sign and axis say little.", "The remaining notes are on the crystal's structure and ground state.", "Two compounds that might be among its lowest competing phases, Yb₁₁Cm₄S₂₂ (structure by analogy, space group C2/m, with 37 atoms in its primitive cell) and Yb₃CmS₆ (structure by analogy, space group P2_1/m, with 20 atoms in its primitive cell), went uncalculated, so the energy above the hull may be too low.", "The magnetic order is undecided, since the lowest states are too close to rank with confidence.", "With an open 4f shell on Yb, the crystal may really have a gap: in our tests r²SCAN left none in NaYbS₂, to which HSE06 gave 2.2 eV."]}, "run_times": {"this_property": ["r²SCAN single point with electric field gradients, 2 runs (10 atoms, spin-polarised): 2.0 min (864 k-points) and 4.5 min (1,800 k-points) on 16 vCPUs.", "r²SCAN single point (10 atoms, 480 k-points, spin-polarised): 3.0 min on 16 vCPUs (Intel Xeon).", "Together these used 2.5 vCPU-hours."]}}